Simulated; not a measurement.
{"formula": "Hg2MnF8", "space_group": "C2/m", "property": "refractive index and optical absorption", "method": {"name": "r²SCAN+U by independent particles, moved to HSE06's gap, without excitons, local fields, phonons or spin–orbit coupling", "program": "dft", "known_error": "We have no test on magnets, and in our tests on 54 other crystals with direct gaps over 1.2 eV, it missed the refractive index measured below the gap by 3% on average."}, "notes": ["In a magnet one shift for all transitions is crude, and those within an ion's own shell, which colour many such crystals, are missing. If p, d or f levels of Hg form a band edge, spin–orbit coupling mixes them, which can brighten a weak or forbidden transition, though not one that parity forbids, and can shrink the spread between polarisations.", "Spin–orbit coupling, which is left out, narrows the band gap by an estimated 0.12 eV, and may move the onsets by as much.", "The onsets share the error of HSE06's gap. In our tests on 44 magnetic insulators of 3d metals, HSE06 missed the measured gap, mostly an edge of absorption, by 0.7 eV on average, and was usually too wide.", "Coordinates of k are in the reciprocal axes of the conventional cell.", "The remaining notes are on the crystal's structure and ground state.", "In our tests on five chlorides and bromides, the gap in r²SCAN with a U was up to 1.5 eV too narrow. We have tested no fluoride, whose gap may be several eV too narrow.", "With spin–orbit coupling a gap in r²SCAN+U is usually too narrow, so it needn't be nearer the real one than the gap without.", "r²SCAN+U can choose the wrong magnetic order, or give one to a crystal that really has none."], "caution": "The crystal's structure or ground state is in some doubt; see the notes after the results.", "values": {"refractive_index_at_long_wavelengths": 1.78, "electronic_permittivity": 3.19, "refractive_index_at_589_nm": 1.83, "refractive_index_at_589_nm_by_polarisation": {"along b": 1.77, "at 46° from c": 1.83, "at 27° from a": 1.89}, "birefringence_at_long_wavelengths": 0.101, "birefringence_at_589_nm": 0.116, "abbe_number": 23, "onset_of_direct_absorption_at_1_per_μm_eV": 3.72, "onset_above_band_gap_eV": 0.07, "onset_of_direct_absorption_at_10_per_μm_eV": 4.68, "direct_absorption_at_589_nm_per_μm": 0, "efficiency_of_an_ideal_solar_cell_0.5_μm_thick_by_direct_absorption_percent": 0.4}, "structure": {"cell": {"a": 9.293, "b": 7.35, "c": 4.551, "beta": 108.92}, "sites": [["Hg", "4i", 0.3384, 0, 0.6428], ["Mn", "2a", 0, 0, 0], ["F", "4i", 0.1182, 0, 0.7569], ["F", "4i", 0.4069, 0, 0.1968], ["F", "8j", 0.1246, 0.1719, 0.2431]], "relaxed_in": "r²SCAN+U (U = 1.7 eV on Mn)", "starting_structure": "a calculated one from the Alexandria database"}, "ground_state": {"method": "r²SCAN+U", "program": "dft", "energy_above_hull_meV_per_atom": 6, "magnetic_order": "ferromagnetic", "kind_of_order_is_decided_in_this_method": false}, "notes_on_the_results": {"notes": ["Every transition is moved up by 1.22 eV, which makes the least direct gap 3.71 eV, as in HSE06. The band gap in HSE06 is 3.65 eV, and without phonons nothing is absorbed between the two.", "The transition across r²SCAN+U's least direct gap, at a point near k = (0.41, 0.43, −0.36), is weak: its Kane energy 2|p|²/m is 0.10 eV, as a mean over polarisations. The first transition at that point whose mean Kane energy is 1 eV or more lies 2.83 eV higher.", "Some polarisation reaches 1 per μm at 3.71 eV, and at 4.38 eV all of them do, a spread of 0.67 eV. The first polarisation lies at 26° from a and the last along b, 90° apart.", "Up to 11 eV, the mean ε₂, smoothed by 0.1 eV, has a peak of 4.4 at 7.0 eV.", "The remaining notes are on the crystal's structure and ground state.", "The magnetic order is undecided, since the lowest states are too close to rank with confidence."]}, "run_times": {"this_property": ["HSE06 single point with band energies (11 atoms, 60 k-points, bands at 6 k-points, spin-polarised): 22 s on 16 vCPUs (AMD EPYC).", "r²SCAN+U single point with independent-particle optics (11 atoms, 256 k-points, 64-point k-mesh for the optics, 95 bands, k·p interpolation between the k-points, spin-polarised): 39 s on 16 vCPUs (Intel Xeon).", "r²SCAN+U single point with independent-particle optics (11 atoms, 256 k-points, 1 k-point for the optics, 22 empty bands, spin-polarised): 63 s on 16 vCPUs (Intel Xeon).", "Together these used 33 vCPU-minutes."]}}